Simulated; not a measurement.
{"formula": "WSi2", "space_group": "I4/mmm", "property": "dilute substitutional solute", "of": {"solute": "Fe"}, "method": {"name": "r²SCAN supercell, relaxed in a fixed cell and corrected for its strain", "program": "dft", "known_error": "In pure non-magnetic metals, plain r²SCAN missed 22 measured heats of solution by 0.13 eV on average and up to 0.5, 32 changes of volume by 0.6 Å³ and up to 3.8, with transition metals' the worst, and 18 bindings with a vacancy by 0.07 eV and up to 0.2, and all three heats at saturation were 0.3 to 0.7 eV too high; no compound was checked."}, "notes": ["One atom of Fe took the place of one of W or Si in a supercell of 60 atoms that repeats every 10.2 Å, and the atoms were relaxed in the fixed cell. Each of two unlike sites was calculated.", "No site between the atoms was calculated. Each relaxation kept its starting symmetry, so a lower form with less would have been missed. Zero-point motion and the entropy of vibrations are left out.", "The values leave out spin–orbit coupling."], "caution": "The crystal's structure or ground state is in some doubt; see the notes after the results.", "structure": {"cell": {"a": 3.212, "c": 7.803}, "sites": [["W", "2a", 0, 0, 0], ["Si", "4e", 0, 0, 0.3349]], "relaxed_in": "r²SCAN", "starting_structure": "a measured one from the Crystallography Open Database"}, "values": {"replaces": "W", "heat_of_solution_from_its_element_eV": 0.35, "chemical_potential_of_the_replaced_atom_for_that_heat_from_its_element_eV": -0.94, "heat_of_solution_at_saturation_eV": 1.21, "change_of_volume_Å3_per_solute_atom": -3.0, "solute_moment_μB": 2.0}, "ground_state": {"method": "r²SCAN", "program": "dft", "energy_above_hull_meV_per_atom": 0, "magnetic_order": "none"}, "notes_on_the_results": {"notes": ["Its heat of solution on W is 0.35 eV, counted from ferromagnetic bcc Fe (space group Im-3m). That is for the growth of the host that favours the solute most, with a chemical potential, counted from the element at 0 K, of −0.94 eV for W, in equilibrium with elemental Si. It would be 1.24 eV on Si, in the growth that favours each. So those differences aren't site preferences. In a growth in which the host is poorest in W, the Fe prefers the site of W to that of Si by 1.34 eV. In a growth in which the host is poorest in Si, the Fe prefers the site of Si to that of W by 0.03 eV. At saturation the heat on W is 1.21 eV, with chemical potentials, counted from the elements at 0 K, of −0.25 eV for Fe and −0.34 eV for W, in equilibrium with solid FeSi₂ from the Materials Project. The higher that is, the less dissolves. r²SCAN puts the magnetic metal Fe too low in energy beside many of its compounds, so a heat that is counted from it may be some tenths of an eV too high, above all where the solute loses its moment.", "Relaxing moves the nearest atoms: 10 Si by 0.04 Å inwards on average. By the cell's stress and the host's bulk modulus, each atom of Fe would shrink the crystal by 3.0 Å³, or 23% of a mean atom's volume. The Fe has a moment of 1.99 μB. A real solute's may fluctuate or be screened, which this calculation can't show, and its size and heat depend on it. The cell has a net moment of 1.99 μB, along the solute's.", "The remaining notes are on the crystal's structure and ground state.", "Learned potentials relaxed some other structures of this formula and put them higher, and DFT didn't calculate them, so one may still be lower."]}, "run_times": {"this_property": ["Choice of a supercell: 3 s on 16 vCPUs (AMD EPYC).", "r²SCAN single point (3 atoms, 4,000 k-points): 46 s on 4 vCPUs (Intel Xeon 6975P-C).", "r²SCAN single point, 6 runs: from 13 s (3 atoms, 4,000 k-points) to 3.6 min (60 atoms, 200 k-points, spin-polarised) on 16 vCPUs (AMD EPYC), summing to 6.9 min.", "r²SCAN relaxation in a fixed cell, 6 runs (60 atoms, 3×3×3 k-mesh): from 20 s (4 steps) to 64 s (spin-polarised, 5 steps) on 16 vCPUs (AMD EPYC), summing to 3.7 min.", "Together these used 2.9 vCPU-hours.", "Its runs, timed or not, include those on the perfect crystal, but not any shared ones behind its elements' energies and its competing phases."]}}